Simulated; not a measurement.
{"formula": "La2Y4Ge3O2", "space_group": "I4/mmm", "property": "plasma frequency and Fermi velocity", "method": {"name": "r²SCAN", "program": "The DFT code and BoltzTraP2 26.3.1", "known_error": "In our tests on 28 metals, its plasma frequencies missed the measured ones by 13% in the median and were mostly too high, most of all in the magnets Fe and FeSn, at 1.7 and 2.6 times the measured."}, "notes": ["BoltzTraP2 interpolated the bands from 218 irreducible k-points. The sums over the Fermi surface are at 300 K, without spin–orbit coupling. The plasma frequency is Drude's, unscreened. All electrons are taken to have one mean free path λ, which isn't calculated. Correlations that make electrons heavier are left out.", "These are the figures of the magnetic order that is given, and can change much with that order.", "The remaining notes are on the crystal's structure and ground state.", "r²SCAN can give a metal moments that are too large, or that the real one lacks, and can choose the wrong order."], "structure": {"cell": {"a": 4.583, "c": 24.435}, "sites": [["La", "4e", 0, 0, 0.3016], ["Y", "8g", 0, 0.5, 0.0792], ["Ge", "2a", 0, 0, 0], ["Ge", "4e", 0, 0, 0.1675], ["O", "4e", 0, 0, 0.4103]], "relaxed_in": "r²SCAN", "starting_structure": "a calculated one from the Alexandria database"}, "values": {"plasma_frequency_eV": 2.15, "rms_fermi_velocity_1e5_m_per_s": 2.97, "resistivity_times_mean_free_path_1e-16_ohm_m2": 34.8, "lowest_plasma_frequency_eV": 1.35, "highest_plasma_frequency_eV": 2.45, "resistivity_times_mean_free_path_along_best_axis_1e-16_ohm_m2": 28.1, "resistivity_times_mean_free_path_along_worst_axis_1e-16_ohm_m2": 66.5, "spin_polarisation_of_current_percent": 24}, "ground_state": {"method": "r²SCAN", "program": "dft", "energy_above_hull_meV_per_atom": 34, "magnetic_order": "ferromagnetic", "kind_of_order_is_decided_in_this_method": false}, "notes_on_the_results": {"notes": ["The plasma frequency is 2.45 eV in the ab plane and 1.35 along c, with a root mean square of 2.15.", "The resistivity times λ is 28.1 × 10⁻¹⁶ Ω m² in the ab plane and 66.5 along c, with a harmonic mean of 34.8.", "The mean plasma frequency is 1.70 eV for the majority spin and 1.32 eV for the minority spin, which add in squares. In these sums the two spins have 0.33 and 0.14 states per eV and atom, with root-mean-square velocities of 2.80 and 3.34 × 10⁵ m/s. With one relaxation time, the current's spin polarisation is 24%, in favour of the majority spin."]}, "run_times": {"this_property": ["r²SCAN single point with band energies, 5 runs (11 atoms, 400 k-points, spin-polarised): from 18 s (bands at 40 k-points) to 38 s (bands at 320 k-points) on 16 vCPUs (AMD EPYC), summing to 2.4 min.", "BoltzTraP2, band interpolation and Boltzmann transport, 3 runs (11 atoms, 11 bands): from 4 s (40 irreducible k-points) to 4 s (218 irreducible k-points) on 4 vCPUs (Intel Xeon), summing to 12 s.", "Together these used 39 vCPU-minutes."]}}